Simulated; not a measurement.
{"formula": "Ca3Ga4O9", "space_group": "Cmm2", "property": "dielectric response", "method": {"name": "r²SCAN perturbation theory, at 0 K", "program": "dft", "known_error": "In our tests against measurements, in r²SCAN, electronic permittivities of main-group and closed-shell compounds were typically 4% too high (65 crystals), and static ones under 20 were 4% off (85, mostly measured at room temperature)."}, "notes": ["The indices and the reflectance, at normal incidence, hold well below the gap and above the vibrations, and the polarisability is by Clausius and Mossotti's relation. A single permittivity is a mean over directions, and the single index and the reflectance follow from the mean electronic permittivity. The principal indices are listed lowest first, and the birefringence is their spread.", "Tensors have x along a and y in the plane of a and b, and a Born tensor is that of the atom at its site's listed position, with a row for each direction of the field. An element's sites are numbered in the structure's order.", "The listed frequencies are harmonic, at Γ and transverse, with each degenerate set given once. Stability away from Γ wasn't calculated.", "The static permittivity is for a cell that keeps its shape, so it leaves out any part from a piezoelectric strain.", "The remaining notes are on the crystal's structure and ground state.", "The gap in r²SCAN is typically 20 to 30% too narrow, by our tests."], "values": {"static_permittivity": 10.6, "electronic_permittivity": 3.28, "ionic_permittivity": 7.28, "refractive_index": 1.81, "principal_refractive_indices": [1.81, 1.812, 1.813], "birefringence": 0.003, "reflectance_below_the_gap": 0.083, "electronic_polarisability_Å3_per_formula_unit": 22.0, "static_permittivity_tensor": [[12.7, 0, 0], [0, 10.9, 0], [0, 0, 8.09]], "electronic_permittivity_tensor": [[3.28, 0, 0], [0, 3.29, 0], [0, 0, 3.27]], "born_charges_e": [{"site": "Ca1", "mean": 2.36, "tensor": [[2.51, 0, 0], [0, 2.15, 0], [0, 0, 2.41]]}, {"site": "Ca2", "mean": 2.47, "tensor": [[2.63, 0, -0.08], [0, 2.23, 0], [-0.06, 0, 2.56]]}, {"site": "Ca3", "mean": 2.46, "tensor": [[2.19, 0, 0], [0, 2.67, -0.05], [0, 0.02, 2.51]]}, {"site": "Ca4", "mean": 2.39, "tensor": [[2.16, -0.11, 0.01], [-0.1, 2.32, 0.04], [0.06, 0.08, 2.7]]}, {"site": "Ga1", "mean": 2.54, "tensor": [[2.53, 0, -0.04], [0, 2.63, 0], [0.04, 0, 2.46]]}, {"site": "Ga2", "mean": 2.57, "tensor": [[2.62, 0, 0], [0, 2.64, 0.01], [0, -0.01, 2.43]]}, {"site": "Ga3", "mean": 2.58, "tensor": [[2.67, -0.04, -0.05], [-0.02, 2.62, 0.07], [-0.07, 0.03, 2.43]]}, {"site": "Ga4", "mean": 2.69, "tensor": [[3.02, -0.01, 0.04], [0.06, 2.89, 0.07], [0.04, -0.02, 2.16]]}, {"site": "O1", "mean": -2.04, "tensor": [[-2.52, 0, 0], [0, -1.56, 0], [0, 0, -2.04]]}, {"site": "O2", "mean": -2.01, "tensor": [[-1.94, 0.18, 0], [0.26, -2.28, 0], [0, 0, -1.81]]}, {"site": "O3", "mean": -1.97, "tensor": [[-1.52, 0, -0.07], [0, -2.46, 0], [0.01, 0, -1.92]]}, {"site": "O4", "mean": -1.93, "tensor": [[-1.91, 0, 0.07], [0, -1.68, 0], [0.08, 0, -2.21]]}, {"site": "O5", "mean": -2.11, "tensor": [[-2.39, 0, 0], [0, -2.39, 0.04], [0, 0.05, -1.56]]}, {"site": "O6", "mean": -1.95, "tensor": [[-1.87, 0, 0], [0, -1.76, -0.03], [0, 0, -2.23]]}, {"site": "O7", "mean": -1.96, "tensor": [[-2.31, -0.31, -0.12], [-0.36, -1.79, -0.11], [-0.09, -0.07, -1.79]]}, {"site": "O8", "mean": -1.91, "tensor": [[-1.68, -0.1, -0.02], [-0.11, -1.92, 0], [0, -0.07, -2.14]]}, {"site": "O9", "mean": -1.93, "tensor": [[-1.74, 0.32, -0.11], [0.29, -2.36, -0.16], [-0.06, -0.2, -1.67]]}, {"site": "O10", "mean": -1.96, "tensor": [[-2.29, -0.23, -0.23], [-0.33, -1.7, 0.11], [-0.2, 0.1, -1.9]]}], "infrared_active_frequencies_cm-1": [72, 82, 88, 89, 92, 108, 109, 116, 121, 122, 123, 125, 131, 132, 140, 150, 158, 159, 162, 170, 174, 179, 180, 182, 182, 184, 185, 193, 195, 195, 196, 202, 211, 214, 218, 220, 223, 227, 227, 231, 235, 237, 242, 243, 243, 246, 251, 255, 257, 263, 271, 279, 281, 288, 291, 303, 309, 311, 324, 324, 333, 344, 349, 350, 359, 373, 382, 383, 410, 411, 419, 423, 429, 433, 454, 486, 493, 502, 508, 508, 515, 517, 519, 526, 530, 530, 534, 552, 556, 557, 581, 584, 600, 655, 661, 662, 666, 672, 675, 685, 688, 689, 698, 701, 709, 727, 736, 743, 753, 784, 784], "permittivity_that_each_adds": [0.02, 0.09, 0.01, 0.04, 0.1, 0.52, 0.0, 0.49, 0.06, 0.44, 0.0, 0.02, 0.01, 0.05, 0.01, 0.04, 0.07, 0.0, 0.01, 0.06, 0.02, 0.06, 0.07, 0.01, 0.04, 0.12, 0.02, 0.12, 0.05, 0.0, 0.09, 0.04, 0.03, 0.02, 0.08, 0.28, 0.0, 0.21, 0.0, 0.0, 0.03, 0.26, 0.38, 0.01, 0.02, 0.04, 0.01, 0.19, 0.04, 0.02, 0.0, 0.09, 0.01, 0.18, 0.2, 0.12, 0.05, 0.11, 0.41, 0.0, 0.09, 0.24, 0.22, 0.0, 0.06, 0.03, 0.01, 0.0, 0.0, 0.01, 0.0, 0.01, 0.0, 0.0, 0.0, 0.04, 0.02, 0.09, 0.03, 0.0, 0.0, 0.03, 0.1, 0.01, 0.02, 0.12, 0.1, 0.01, 0.0, 0.1, 0.05, 0.12, 0.04, 0.0, 0.0, 0.03, 0.05, 0.0, 0.0, 0.06, 0.0, 0.0, 0.02, 0.04, 0.03, 0.0, 0.0, 0.0, 0.0, 0.0, 0.01], "other_optical_frequencies_cm-1": [60, 88, 98, 113, 117, 142, 163, 172, 177, 188, 205, 220, 230, 234, 245, 282, 333, 351, 361, 403, 482, 504, 510, 525, 561, 637, 669, 684, 743, 762], "highest_polar_longitudinal_frequency_cm-1": 792}, "structure": {"cell": {"a": 14.347, "b": 16.776, "c": 5.308}, "sites": [["Ca", "2a", 0, 0, 0], ["Ca", "4d", 0.2401, 0, 0.0519], ["Ca", "4e", 0, 0.4022, 0.0957], ["Ca", "8f", 0.1295, 0.2097, 0.0382], ["Ga", "4d", 0.3878, 0, 0.612], ["Ga", "4e", 0, 0.2624, 0.5321], ["Ga", "8f", 0.1088, 0.0941, 0.5149], ["Ga", "8f", 0.2005, 0.3346, 0.565], ["O", "2b", 0, 0.5, 0.7801], ["O", "4c", 0.25, 0.25, 0.7611], ["O", "4d", 0.1021, 0, 0.343], ["O", "4d", 0.3914, 0, 0.2727], ["O", "4e", 0, 0.1543, 0.4039], ["O", "4e", 0, 0.2718, 0.8691], ["O", "8f", 0.1006, 0.3048, 0.3646], ["O", "8f", 0.1133, 0.0899, 0.8506], ["O", "8f", 0.1697, 0.4149, 0.7782], ["O", "8f", 0.207, 0.1393, 0.3413]], "relaxed_in": "r²SCAN", "starting_structure": "a measured one from the Crystallography Open Database"}, "ground_state": {"method": "r²SCAN", "program": "dft", "energy_above_hull_meV_per_atom": 0, "magnetic_order": "none"}, "notes_on_the_results": {"notes": ["Of the 7.28 that the ions add to the mean permittivity, 0.52 comes from the vibration at 108 cm⁻¹ (kinetic energy 53% Ca, 25% Ga and 22% O). The polar vibrations' mean frequency, weighted by what each adds and taken over inverse squares, is 178 cm⁻¹.", "The lowest optical vibration's kinetic energy is 55% Ca, 26% Ga and 20% O, and the highest one's 90% O."]}, "run_times": {"this_property": ["r²SCAN DFPT Γ-point phonons, permittivity and Born charges with their ground state (48 atoms, 16 k-points, 128-point k-mesh for the field's response in a reduced basis): 90 min on 16 vCPUs (Intel Xeon)."]}}